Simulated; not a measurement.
{"formula": "Mg3MnSe4", "space_group": "P-43m", "property": "effective masses", "method": {"name": "r²SCAN+rVV10 without spin–orbit coupling or phonons, as the bare bands' conductivity masses, averaged over each edge's carriers at 300 K", "program": "The DFT code and BoltzTraP2 26.3.1", "known_error": "We have no test on magnets, whose masses depend strongly on the functional."}, "notes": ["The distance to the next band is the least at one k-point, among the states within 0.1 eV of the edge.", "The masses are averaged over magnetic domains.", "The moments are held in their order, which a real crystal may have lost at 300 K. Another order, even of nearly the same energy, can halve or double a heavy mass.", "The remaining notes are on the crystal's structure and ground state.", "Without a U, the gap in r²SCAN+rVV10 of a compound with moments on an open d shell can be several times too narrow.", "r²SCAN+rVV10 can choose the wrong magnetic order, or give one to a crystal that really has none."], "values": {"electron_mass_mₑ": 0.45, "electron_density_of_states_mass_mₑ": 0.41, "effective_density_of_conduction_states_at_300_K_per_cm3": 6.6e+18, "distance_to_the_next_conduction_band_of_its_spin_eV": 0.05, "hole_mass_mₑ": 1.1, "hole_density_of_states_mass_mₑ": 3.2, "effective_density_of_valence_states_at_300_K_per_cm3": 1.4e+20, "distance_to_the_next_valence_band_of_its_spin_eV": 0.0}, "structure": {"cell": {"a": 5.908}, "sites": [["Mg", "3c", 0, 0.5, 0.5], ["Mn", "1a", 0, 0, 0], ["Se", "4e", 0.2482, 0.2482, 0.2482]], "relaxed_in": "r²SCAN+rVV10", "starting_structure": "a calculated one, made by putting other elements into a structure from the Materials Project or the Crystallography Open Database and relaxing it with the learned potential PET-OMat"}, "ground_state": {"method": "r²SCAN+rVV10", "program": "dft", "energy_above_hull_meV_per_atom": 33, "magnetic_order": "antiferromagnetic"}, "notes_on_the_results": {"notes": ["The magnetic cell is twice as large as the crystal's primitive cell. That folds the bands, so the next band can be the same one, brought from another wavevector."]}, "run_times": {"this_property": ["r²SCAN+rVV10 single point with band energies, 6 runs (16 atoms, 128 k-points, spin-polarised): from 22 s (bands at 24 k-points) to 1.9 min (bands at 320 k-points) on 16 vCPUs (AMD EPYC), summing to 7.1 min.", "BoltzTraP2, band interpolation and Boltzmann transport (16 atoms, 18 bands, 410 irreducible k-points): 16 s on 4 vCPUs (Intel Xeon).", "Together these used 1.9 vCPU-hours."]}}